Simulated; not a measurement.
{"material": "V(110) on LiTaO₃(10−10) (lithium niobate structure)", "family": "metal films on oxides and halides", "design": {"metal": "V(110)", "substrate": "LiTaO3(10-10)"}, "interface": "V(110) on LiTaO₃(10−10) (lithium niobate structure)", "metal_structure": "bcc", "model": "A clean film on a clean face, at 0 K. It is strained to a common cell with at least six of its atoms to a layer, and never to a smaller one or a multiple of that, even where the two lattices match, so it usually meets the face at many different sites. The work of adhesion is the work to part them, or twice the metal's surface energy if that is less. The contact angle follows from it by the Young–Dupré equation.", "method": "r²SCAN+rVV10 with PAW at 450 eV, in the DFT code. The learned potential PET-MAD searched for the face's reconstruction and the film's placing, and DFT relaxed the lowest that it found, with the ceramic's lower half held and the film's outer layers rigid. There is no dipole correction. Each material's crystal and surface energy, and an insulator's band edges, were calculated once beforehand, and aren't among this design's timed runs.", "check_against_measurements": {"summary": "The work of adhesion was compared with published wetting, mostly read at second hand (Harding 1970, Ogino 1973, Li 1992, Gladkikh 2015, and others). Nearly all is of liquid drops, whose works were divided by 0.78, the median ratio of the liquids' measured tensions to the calculated surface energies. On 46 pairs, changes were 0.73 J/m² off, against 0.84 for predicting none, but changes of substrate alone were no better than predicting none, and Fe, Co and Ni on silica came out about 1 J/m² too low. So the least change is supported only for a change of metal. A single contact angle, fitted to all pairs, does better, at 0.60. Pairs that reacted in the laboratory were left out, though some are allowed here, such as Ti on MgO. The angle was not scored, and the height and the barrier are unchecked. Three pairs that were found later, on Y₂O₃ and BaTiO₃, were missed by 0.4 to 0.6 J/m², and leave those figures nearly as they are. Only 16 of the listed crystals were compared, so the rest are unchecked, as are films of Sb, Bi and compounds.", "properties": {"work of adhesion": {"bar": "missed, with an error in a change of 0.73 J/m² where at most 0.45 was allowed, and 73% of signs right where 80% were needed", "least_change_taken_as_resolved": "0.8 J/m²"}}, "failed": {"a work of adhesion's change between two substrates": "an error in a change of 0.68 J/m², against a bar of 0.45 and 0.60 for predicting no change"}}, "warnings": ["A barrier below about 1 eV may be no barrier at all, since r²SCAN's Fermi level stops near its own conduction edge, which lies up to 0.8 eV below HSE06's.", "There is no Hubbard U, and no spin unless the metal is a magnet, so electrons that pass to the oxide's cations are poorly described."], "work_of_adhesion_J_per_m2": 2.27, "work_to_part_J_per_m2": 2.27, "work_to_part_before_sides_relax_J_per_m2": 4.11, "work_to_part_by_PET_MAD_J_per_m2": 2.02, "given_back_as_sides_relax_J_per_m2": {"film": 0.32, "ceramic": 1.52}, "contact_angle_degrees": 103, "metal_surface_energy_J_per_m2": 2.92, "ceramic_surface_energy_mean_of_both_faces_J_per_m2": 1.66, "first_layer_above_highest_ceramic_atom_angstrom": 1.32, "first_layer_to_nearest_ceramic_atom": {"V–O": {"least_angstrom": 1.92, "mean_angstrom": 2.19, "film_atoms": 11, "film_atoms_near_the_least": 10, "near_means_within_angstrom": 0.35}, "V–Li": {"least_angstrom": 2.65, "mean_angstrom": 3.2, "film_atoms": 11, "film_atoms_near_the_least": 5, "near_means_within_angstrom": 0.35}, "V–Ta": {"least_angstrom": 2.48, "mean_angstrom": 3.15, "film_atoms": 11, "film_atoms_near_the_least": 3, "near_means_within_angstrom": 0.35}}, "in_the_top_angstrom_of_a_cell_of_the_bare_face": "4 O and 2 Li", "area_angstrom2": 70.4, "film_principal_strains": [0.0366, -0.0139], "angle_as_laid_between_film_shortest_in_plane_bond_and_face_shortest_repeat_degrees": 28.3, "k_mesh": [5, 2, 1], "electron_barrier_with_HSE06_edges_eV": 0.83, "ceramic_HSE06_gap_on_its_mesh_eV": 5.48, "barrier_range_over_the_middle_atoms_eV": 0.69, "barrier_definition": "The bulk's HSE06 conduction edge, lined up on the electrostatic potential at the slab's middle atoms, less the slab's r²SCAN+rVV10 Fermi level. The range is the span of those atoms' line-ups. That span is between single sites of a thin, relaxed slab, and isn't the mean's error. In 173 test designs the innermost atoms alone moved the mean by at most about 0.25 eV.", "bulk_HSE06_and_r2SCAN_edges_seconds_on_16_CPUs": 25, "crystals": ["LiTaO₃ is indexed in R3c, with a = 5.116 Å, c = 13.763 Å, as DFT relaxed it. It started from the Crystallography Open Database's entry 2101846, which PET-MAD relaxed first."], "structure_relaxed_by_PET_MAD": {"cell_angstrom": [[-1.782, 4.795, 0.0], [-12.901, -4.795, 0.0], [0.0, 0.0, 27.714]], "elements": ["O", "O", "O", "O", "Li", "Li", "Ta", "Ta", "O", "O", "O", "O", "O", "O", "Li", "Li", "Ta", "Ta", "O", "O", "O", "O", "O", "O", "Li", "Li", "Ta", "Ta", "O", "O", "O", "O", "O", "O", "Li", "Li", "Ta", "Ta", "O", "O", "O", "O", "O", "O", "Li", "Li", "Ta", "Ta", "O", "O", "O", "O", "O", "O", "Li", "Li", "Ta", "Ta", "O", "O", "V", "V", "V", "V", "V", "V", "V", "V", "V", "V", "V", "V", "V", "V", "V", "V", "V", "V", "V", "V", "V", "V", "V", "V", "V", "V", "V", "V", "V", "V", "V", "V", "V", "V", "V", "V", "V", "V", "V", "V", "V", "V", "V", "V"], "positions_angstrom": [[-14.288, -0.324, 5.5], [-6.363, -1.895, 5.5], [-5.072, 1.772, 6.428], [-10.917, -2.257, 6.429], [-4.537, -1.643, 6.149], [-12.741, 0.679, 6.149], [-8.908, 1.935, 6.781], [-0.813, -0.092, 6.781], [-9.426, 0.166, 6.499], [-2.361, 0.91, 6.499], [-8.408, -1.944, 7.792], [-2.968, 3.173, 7.793], [-12.737, -3.861, 8.012], [-7.499, 1.798, 8.012], [-1.18, 2.362, 8.211], [-7.583, -0.162, 8.21], [-3.961, 1.321, 7.727], [-10.369, -1.19, 7.727], [-4.291, -0.567, 7.999], [-11.852, 0.025, 8.0], [-5.011, 1.967, 9.244], [-10.742, -2.364, 9.244], [-9.138, 0.026, 9.415], [-2.234, 1.204, 9.415], [-8.635, -3.21, 9.463], [-2.185, -0.812, 9.463], [-13.212, 0.546, 9.463], [-4.98, -1.851, 9.463], [-13.529, -1.327, 9.662], [-6.443, -0.639, 9.662], [-12.684, -3.631, 10.798], [-7.332, 1.669, 10.81], [-3.985, -0.758, 10.869], [-11.768, 0.343, 10.858], [-5.061, 0.903, 10.826], [-11.582, -1.617, 10.756], [-8.026, -0.239, 10.861], [-1.598, 2.143, 10.874], [-8.4, -2.16, 11.141], [-3.115, 3.299, 11.204], [-9.282, 0.318, 12.224], [-2.051, 0.886, 12.281], [-13.682, -1.548, 12.543], [-6.794, -0.544, 12.565], [-1.864, 4.897, 12.534], [-6.544, -2.454, 12.671], [-4.62, 3.832, 12.48], [-9.201, -3.466, 12.383], [-5.144, 1.961, 12.565], [-10.804, -2.358, 12.471], [-4.153, -0.271, 13.764], [-11.506, 0.052, 13.943], [-8.365, -2.532, 13.877], [-3.351, 3.62, 14.039], [-8.574, -0.74, 13.579], [-2.151, 2.212, 13.664], [-12.179, -1.771, 13.684], [-5.942, 0.667, 13.77], [-12.451, -3.653, 14.451], [-7.409, 1.867, 14.558], [-12.443, 4.033, 15.849], [-10.483, 2.392, 15.707], [-10.058, 5.352, 15.904], [-14.638, 2.43, 16.03], [-12.6, 0.819, 15.73], [-16.939, 1.268, 16.285], [-14.763, -0.442, 15.724], [-18.906, -0.13, 15.784], [-18.65, 3.071, 15.774], [-21.011, -1.383, 15.855], [-20.739, 1.736, 16.146], [-12.301, 5.466, 17.866], [-10.313, 3.75, 17.929], [-8.341, 1.98, 17.92], [-14.427, 4.168, 17.923], [-12.477, 2.408, 17.897], [-16.634, 2.862, 18.001], [-14.649, 1.033, 17.973], [-18.83, 1.491, 18.041], [-16.836, -0.286, 18.008], [-21.018, 0.164, 18.004], [-19.032, -1.532, 18.02], [-12.38, 3.916, 20.11], [-10.397, 2.172, 20.11], [-10.196, 5.224, 20.11], [-14.563, 2.608, 20.11], [-12.58, 0.865, 20.11], [-16.747, 1.301, 20.11], [-14.764, -0.443, 20.11], [-18.93, -0.007, 20.11], [-18.73, 3.044, 20.11], [-21.114, -1.315, 20.11], [-20.914, 1.737, 20.11], [-12.28, 5.442, 22.214], [-10.297, 3.698, 22.214], [-8.314, 1.955, 22.214], [-14.463, 4.134, 22.214], [-12.48, 2.39, 22.214], [-16.647, 2.826, 22.214], [-14.664, 1.083, 22.214], [-18.83, 1.519, 22.214], [-16.847, -0.225, 22.214], [-21.014, 0.211, 22.214], [-19.031, -1.533, 22.214]]}, "structure_relaxed_by_DFT": {"cell_angstrom": [[-1.782, 4.795, 0.0], [-12.901, -4.795, 0.0], [0.0, 0.0, 27.714]], "elements": ["O", "O", "O", "O", "Li", "Li", "Ta", "Ta", "O", "O", "O", "O", "O", "O", "Li", "Li", "Ta", "Ta", "O", "O", "O", "O", "O", "O", "Li", "Li", "Ta", "Ta", "O", "O", "O", "O", "O", "O", "Li", "Li", "Ta", "Ta", "O", "O", "O", "O", "O", "O", "Li", "Li", "Ta", "Ta", "O", "O", "O", "O", "O", "O", "Li", "Li", "Ta", "Ta", "O", "O", "V", "V", "V", "V", "V", "V", "V", "V", "V", "V", "V", "V", "V", "V", "V", "V", "V", "V", "V", "V", "V", "V", "V", "V", "V", "V", "V", "V", "V", "V", "V", "V", "V", "V", "V", "V", "V", "V", "V", "V", "V", "V", "V", "V"], "positions_angstrom": [[-14.288, -0.324, 5.5], [-6.363, -1.895, 5.5], [-5.072, 1.772, 6.428], [-10.917, -2.257, 6.429], [-4.537, -1.643, 6.149], [-12.741, 0.679, 6.149], [-8.908, 1.935, 6.781], [-0.813, -0.092, 6.781], [-9.426, 0.166, 6.499], [-2.361, 0.91, 6.499], [-8.408, -1.944, 7.792], [-2.968, 3.173, 7.793], [-12.737, -3.861, 8.012], [-7.499, 1.798, 8.012], [-1.18, 2.362, 8.211], [-7.583, -0.162, 8.21], [-3.961, 1.321, 7.727], [-10.369, -1.19, 7.727], [-4.291, -0.567, 7.999], [-11.852, 0.025, 8.0], [-5.011, 1.967, 9.244], [-10.742, -2.364, 9.244], [-9.138, 0.026, 9.415], [-2.234, 1.204, 9.415], [-8.635, -3.21, 9.463], [-2.185, -0.812, 9.463], [-13.212, 0.546, 9.463], [-4.98, -1.851, 9.463], [-13.529, -1.327, 9.662], [-6.443, -0.639, 9.662], [-12.683, -3.624, 10.776], [-7.336, 1.662, 10.782], [-3.988, -0.759, 10.833], [-11.764, 0.335, 10.826], [-5.09, 0.878, 10.837], [-11.595, -1.619, 10.758], [-8.034, -0.255, 10.878], [-1.619, 2.148, 10.889], [-8.39, -2.18, 11.108], [-3.124, 3.317, 11.152], [-9.299, 0.269, 12.22], [-2.061, 0.892, 12.264], [-13.698, -1.542, 12.507], [-6.776, -0.538, 12.506], [-1.883, 4.89, 12.573], [-6.528, -2.432, 12.718], [-4.621, 3.794, 12.485], [-9.204, -3.453, 12.392], [-5.155, 1.966, 12.521], [-10.823, -2.418, 12.455], [-4.145, -0.233, 13.704], [-11.476, 0.046, 13.927], [-8.332, -2.546, 13.85], [-3.304, 3.66, 13.977], [-8.496, -0.755, 13.563], [-2.146, 2.226, 13.644], [-12.193, -1.747, 13.666], [-5.968, 0.658, 13.789], [-12.386, -3.687, 14.395], [-7.399, 1.908, 14.527], [-12.406, 4.004, 15.833], [-10.502, 2.398, 15.725], [-10.059, 5.372, 15.848], [-14.653, 2.385, 15.961], [-12.58, 0.835, 15.715], [-16.95, 1.228, 16.208], [-14.778, -0.479, 15.652], [-18.917, -0.107, 15.732], [-18.663, 3.05, 15.748], [-21.046, -1.333, 15.802], [-20.739, 1.78, 16.141], [-12.316, 5.48, 17.804], [-10.322, 3.781, 17.84], [-8.369, 2.006, 17.865], [-14.446, 4.164, 17.854], [-12.481, 2.433, 17.865], [-16.618, 2.882, 17.893], [-14.645, 1.037, 17.917], [-18.809, 1.518, 17.96], [-16.83, -0.263, 17.929], [-21.03, 0.189, 17.922], [-19.02, -1.514, 17.966], [-12.385, 3.938, 19.962], [-10.402, 2.195, 19.962], [-10.202, 5.246, 19.962], [-14.569, 2.631, 19.962], [-12.586, 0.887, 19.962], [-16.752, 1.323, 19.962], [-14.77, -0.421, 19.962], [-18.936, 0.015, 19.962], [-18.735, 3.067, 19.962], [-21.12, -1.292, 19.962], [-20.919, 1.759, 19.962], [-12.285, 5.464, 22.066], [-10.302, 3.721, 22.066], [-8.319, 1.977, 22.066], [-14.469, 4.156, 22.066], [-12.486, 2.413, 22.066], [-16.652, 2.849, 22.066], [-14.669, 1.105, 22.066], [-18.836, 1.541, 22.066], [-16.853, -0.203, 22.066], [-21.019, 0.233, 22.066], [-19.036, -1.51, 22.066]]}, "run_times": ["search of a film's placings with PET-MAD (104 atoms): 120 s on 16 vCPUs (AMD EPYC).", "r²SCAN+rVV10 relaxation of a slab, 5 runs (44 to 104 atoms): 27 to 319 s each on 16 vCPUs (AMD EPYC, Intel Xeon).", "r²SCAN+rVV10 levels of a slab (104 atoms): 51 s on 16 vCPUs (AMD EPYC)."]}